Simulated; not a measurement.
{"formula": "MgSb2O4", "space_group": "P4_2/mbc", "property": "point defect", "of": {"defect": "Al on Mg's site"}, "method": {"name": "r²SCAN supercell at one k-point, searched from several starting structures in PBEsol, corrected for its size, and set against HSE06's band edges", "program": "VASP 6.6.1, with our DFT code for the band edges and the permittivity, and pydefect 0.10.1 for the correction", "known_error": "Twenty donors' levels were 0.15 eV from measured ones on average, but the seven deeper than 0.1 eV were 0.4 off and the worst 1.4; formation energies were 0.5 eV off for Schottky and Frenkel pairs, nearly all in halides, and a like calculation of neutral oxygen vacancies was 0.8 eV off."}, "notes": ["Charges from +1 to −1 were calculated, in a supercell of 56 atoms whose images lie 10.4 Å apart. There, at one mean-value k-point, away from Γ, VASP relaxed eight defect structures with PBEsol, and then, with r²SCAN, the best at each charge that the defect held. A relaxation stops, often at its first step in the second functional, once it is predicted to gain under 4 meV more in the first or 8 meV in the second, and that gain is counted. One that runs out of steps may have up to 50 meV left. The size correction (after Kumagai and Oba) uses a static permittivity of 8.3 to 10.5 by axis.", "The remaining notes are on the crystal's structure and ground state.", "The gap in r²SCAN is typically 20 to 30% too narrow, by our tests."], "caution": "Some of these results are doubtful; see the notes after them.", "structure": {"cell": {"a": 8.506, "c": 5.957}, "sites": [["Mg", "4d", 0, 0.5, 0.25], ["Sb", "8h", 0.1651, 0.1751, 0], ["O", "8g", 0.1773, 0.6773, 0.25], ["O", "8h", 0.1341, 0.4002, 0]], "relaxed_in": "r²SCAN", "starting_structure": "a calculated one from the Materials Project"}, "values": {"host_band_gap_eV": 3.42, "stable_charges": [1, 0], "transition_levels": [{"charges": "+1/0", "above_valence_band_eV": 3.27, "below_conduction_band_eV": 0.15, "kind": "shallow donor"}], "formation_energy_with_fermi_level_at_valence_band_top_eV": {"+1": -1.81, "0": 1.47}, "formation_energy_with_fermi_level_in_mid_gap_eV": -0.09, "growth_for_these_energies": {"favours_the_defect": "most", "chemical_potentials_from_elements_at_0_K_eV": {"Al": -4.85, "Mg": -4.0}, "in_equilibrium_with": ["elemental Sb", "solid Sb₂O₃ from the Materials Project", "solid AlSbO₃ from Alexandria"]}}, "ground_state": {"method": "r²SCAN", "program": "our DFT code", "energy_above_hull_meV_per_atom": 0, "magnetic_order": "none"}, "notes_on_the_results": {"notes": ["Aligned by the mean electrostatic potential, HSE06's valence-band top lies 0.44 eV below r²SCAN's, and its conduction-band bottom 0.18 eV above r²SCAN's, whose gap is 2.81 eV with the supercell's settings. These values leave out spin–orbit coupling, which narrows the ground state's gap by 0.02 eV. Unless it is said below, a deep level stays put while those edges move, so its depth changes by that edge's shift.", "The level (+1/0) is shallow: no deeper state of its electron was found by a search that began in PBEsol, and a hydrogen-like model with a calculated band mass of 0.91 free-electron masses binds it by roughly 0.15 eV.", "At a charge of +1, it has 6 O at 1.90 to 2.04 Å, where Mg had 6 O at 2.06 to 2.13 Å.", "At a charge of −1 the extra electrons spread widely from each of the search's usual starting structures that settled in PBEsol, whose conduction band lies too low. So four distorted starting structures were relaxed again at a k-point where that band lies 0.13 eV higher. None gave a settled structure with those electrons localised in the gap. A DX centre isn't ruled out.", "With the Fermi level at the valence-band top, the formation energy is 5.10 eV at a charge of −1. By these runs that charge is never stable, and in a larger cell the defect may not keep it.", "O₂ is taken as no richer than at 1000 K and 1 bar, and all else is at 0 K. With the Fermi level less than 1.81 eV above the valence-band top its energy is below zero, so it would form until it had pushed the Fermi level back.", "Only the nearest neighbours are listed, so longer bonds may be left out. HSE06 often makes so wide a gap too narrow, by a few tenths of an eV or, in the widest, by over 2 eV, so levels may lie further from one edge or both than is given, and one just inside the true gap may be missed. The edges' error also passes into the formation energies of charged states, and of those with a shallow or localised carrier."]}, "run_times": {"this_property": ["Our DFT code, r²SCAN single point (28 atoms, 24 k-points): 15 s on 4 vCPUs (Intel Xeon Platinum 8175M).", "Our DFT code, HSE06 single point (28 atoms, 36 k-points): 1.9 min on 16 vCPUs (AMD EPYC).", "Our DFT code, r²SCAN single point with band energies (28 atoms, 54 k-points, bands at 4 k-points): 14 s on 4 vCPUs (Intel Xeon 6975P-C).", "Our DFT code, r²SCAN DFPT Γ-point phonons, permittivity and Born charges with their ground state (28 atoms, 54 k-points, further k-points of its own for the field's response): 5.7 min on 4 vCPUs (AMD EPYC 9R45).", "pydefect, finite-size charge corrections, 8 runs: 2 to 3 s each on 4 vCPUs, summing to 17 s.", "Its runs, timed or not, include those on the perfect crystal, and any on an element, but not those behind its hull of competing phases."]}}